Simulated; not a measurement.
{"formula": "Cs2NaFeCl6", "space_group": "Fm-3m", "property": "band gap", "method": {"name": "HSE06, without phonons or spin–orbit coupling", "program": "dft", "known_error": "In our tests on 44 magnetic insulators of 3d metals, HSE06 missed the measured gap, mostly an edge of absorption, by 0.7 eV on average, and was usually too wide."}, "notes": ["Whether the gap is direct is judged in the zone of the magnetic cell, which is twice as large as the crystal's primitive cell and folds its bands.", "Excitations within a partly filled d shell can absorb light far below this gap.", "The remaining notes are on the crystal's structure and ground state.", "r²SCAN+U+rVV10 can choose the wrong magnetic order, or give one to a crystal that really has none."], "values": {"band_gap_eV": 3.11, "gap_type": "direct", "least_direct_gap_eV": 3.11, "sizes_of_the_largest_moments_within_atomic_spheres_μB": {"Fe": 4.13}}, "measured": ["The measured optical gap is 2.48 eV, at 90 K, by optical absorption, on a single crystal, taken here to be of the form with space group Fm-3m (Zhang et al., The Journal of Physical Chemistry C, 2023).", "Another published value of the optical gap is about 2.1 eV, at room temperature, by optical absorption and photoluminescence, on a single crystal, taken here to be of the form with space group Fm-3m (Armer et al., Advanced Photonics Research, 2023).", "A measured optical gap includes the effect of vibrations, which usually narrow it, by as much as 1 eV in the widest gaps. The exciton's binding lowers it too, and only some calculations include that. It can lie above a calculated one where the gap is indirect or forbidden, or where it is read from a Tauc plot, which depends on the kind of transition that is assumed.", "Measured: band gap 2.48 eV (cubic ordered double perovskite, single crystal, 90 K, optical absorption).", "Measured: ordered moment 3.4 μB (for Fe, 1.5 K, neutron powder diffraction)."], "structure": {"cell": {"a": 10.265}, "sites": [["Cs", "8c", 0.25, 0.25, 0.25], ["Na", "4a", 0, 0, 0], ["Fe", "4b", 0.5, 0.5, 0.5], ["Cl", "24e", 0.2664, 0, 0]], "relaxed_in": "r²SCAN+U+rVV10 (U = 2.5 eV on Fe)", "starting_structure": "a measured one from the Crystallography Open Database"}, "ground_state": {"method": "r²SCAN+U+rVV10", "program": "dft", "energy_above_hull_meV_per_atom": 0, "band_gap_eV": 2.33, "magnetic_order": "antiferromagnetic"}, "run_times": {"this_property": ["HSE06 single point with band energies (20 atoms, 18 k-points, bands at 5 k-points, spin-polarised): 40 s on 16 vCPUs (AMD EPYC)."]}}